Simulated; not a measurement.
{"formula": "Cu3VSe2S2", "space_group": "Cmm2", "property": "infrared spectrum", "method": {"name": "r²SCAN, from the harmonic vibrations at Γ and the Born charges", "program": "dft", "known_error": "In our tests of r²SCAN on 200 measured infrared and Raman lines of 41 crystals, half of the frequencies were within 1.6% and nine in ten within 7%, soft ones worst, but no intensity was compared with a measurement."}, "notes": ["By symmetry, the optical modes are 3A2, seen in Raman spectra alone; and 6A1 + 6B1 + 6B2, seen in both Raman and infrared spectra.", "Only a few kinds of bond are examined in naming a mode's motion, so it may also stretch others.", "The lines are at their harmonic, transverse frequencies. Stability away from Γ wasn't calculated. Intensities are areas, averaged over directions and for a mole of the formula as it's written. A relative one has the largest as 100, and is null where symmetry forbids the line. Brackets give the direction of the field that is absorbed. Only the main shares of the kinetic energy are given.", "The remaining notes are on the crystal's structure and ground state.", "r²SCAN puts Cu's and Ag's filled d levels too high, so such a compound's gap is typically 0.6 to 1.1 eV too narrow, and can close."], "values": {"infrared_active_lines": 18, "strongest_line_cm-1": 440, "its_intensity_km_per_mol": 166, "total_intensity_km_per_mol": 395, "highest_polar_longitudinal_frequency_cm-1": 448, "lines": [{"frequency_cm-1": 82, "symmetry": "B1 (∥ a)", "relative_intensity": 0, "raman_active": true, "kinetic_energy": "Cu 64%, Se 31%"}, {"frequency_cm-1": 84, "symmetry": "A2", "relative_intensity": null, "raman_active": true, "kinetic_energy": "Cu 68%, Se 25%"}, {"frequency_cm-1": 88, "symmetry": "B2 (∥ b)", "relative_intensity": 0, "raman_active": true, "kinetic_energy": "Cu 78%"}, {"frequency_cm-1": 148, "symmetry": "B1 (∥ a)", "relative_intensity": 2, "raman_active": true, "kinetic_energy": "Cu 88%"}, {"frequency_cm-1": 154, "symmetry": "A1 (∥ c)", "relative_intensity": 1, "raman_active": true, "kinetic_energy": "Cu 86%"}, {"frequency_cm-1": 162, "symmetry": "B2 (∥ b)", "relative_intensity": 0, "raman_active": true, "kinetic_energy": "Cu 93%"}, {"frequency_cm-1": 166, "symmetry": "B1 (∥ a)", "relative_intensity": 7, "raman_active": true, "kinetic_energy": "Se 51%, Cu 34%"}, {"frequency_cm-1": 173, "symmetry": "A1 (∥ c)", "relative_intensity": 8, "raman_active": true, "kinetic_energy": "Se 50%, Cu 24%, V 19%"}, {"frequency_cm-1": 187, "symmetry": "A2", "relative_intensity": null, "raman_active": true, "kinetic_energy": "Se 74%, Cu 26%"}, {"frequency_cm-1": 193, "symmetry": "B2 (∥ b)", "relative_intensity": 6, "raman_active": true, "kinetic_energy": "Cu 57%, S 18%"}, {"frequency_cm-1": 195, "symmetry": "B1 (∥ a)", "relative_intensity": 0, "raman_active": true, "kinetic_energy": "Se 54%, Cu 45%"}, {"frequency_cm-1": 199, "symmetry": "B2 (∥ b)", "relative_intensity": 5, "raman_active": true, "kinetic_energy": "Se 44%, S 24%, V 21%"}, {"frequency_cm-1": 201, "symmetry": "A1 (∥ c)", "relative_intensity": 0, "raman_active": true, "kinetic_energy": "Se 63%, Cu 35%"}, {"frequency_cm-1": 282, "symmetry": "B2 (∥ b)", "relative_intensity": 2, "raman_active": true, "kinetic_energy": "S 82%, Cu 17%", "motion": "stretches Cu–S"}, {"frequency_cm-1": 287, "symmetry": "A1 (∥ c)", "relative_intensity": 2, "raman_active": true, "kinetic_energy": "S 46%, Se 30%, V 15%"}, {"frequency_cm-1": 292, "symmetry": "B1 (∥ a)", "relative_intensity": 8, "raman_active": true, "kinetic_energy": "S 68%, Cu 24%", "motion": "stretches Cu–S"}, {"frequency_cm-1": 300, "symmetry": "A2", "relative_intensity": null, "raman_active": true, "kinetic_energy": "S 93%", "motion": "stretches Cu–S"}, {"frequency_cm-1": 314, "symmetry": "A1 (∥ c)", "relative_intensity": 0, "raman_active": true, "kinetic_energy": "S 76%", "motion": "stretches Cu–S"}, {"frequency_cm-1": 368, "symmetry": "B1 (∥ a)", "relative_intensity": 30, "raman_active": true, "kinetic_energy": "V 71%, Se 18%"}, {"frequency_cm-1": 427, "symmetry": "A1 (∥ c)", "relative_intensity": 68, "raman_active": true, "kinetic_energy": "S 55%, V 42%", "motion": "stretches V–S"}, {"frequency_cm-1": 440, "symmetry": "B2 (∥ b)", "relative_intensity": 100, "raman_active": true, "kinetic_energy": "S 49%, V 49%", "motion": "stretches V–S"}]}, "structure": {"cell": {"a": 7.615, "b": 7.886, "c": 5.475}, "sites": [["Cu", "2a", 0, 0, 0], ["Cu", "4c", 0.25, 0.25, 0.4821], ["V", "2a", 0, 0, 0.4928], ["Se", "4d", 0.2524, 0, 0.7372], ["S", "4e", 0, 0.2274, 0.258]], "relaxed_in": "r²SCAN", "starting_structure": "a calculated one from the Materials Project"}, "ground_state": {"method": "r²SCAN", "program": "dft", "energy_above_hull_meV_per_atom": 0, "magnetic_order": "none"}, "notes_on_the_results": {"notes": ["The Born charges, as means over directions and each element's atoms, are 0.19 for Cu, 1.34 for V, −0.45 for Se and −0.51 for S. A line's dipole needn't follow from the mean Born charges, since their principal values run from −1.61 to 0.15 for Se and from −1.87 to 0.21 for S."]}, "run_times": {"this_property": ["r²SCAN DFPT Γ-point phonons, permittivity and Born charges with their ground state (8 atoms, 128 k-points, further k-points of its own for the field's response): 32 s on 16 vCPUs (AMD EPYC)."]}}